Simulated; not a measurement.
{"material": "amorphous B₅₃Si₄₇ oxide", "family": "silicate glasses and oxynitrides", "design": {"base": "Si", "second": "B", "second_percent": 53, "third": null, "third_percent": 0, "fourth": null, "fourth_percent": 0, "nitrogen": 0}, "nominal_atomic_percent": {"B": 19.38, "O": 63.44, "Si": 17.18}, "method": "One cell of this glass, which learned potentials quenched from the melt and DFT then relaxed. One cell's values scatter about the glass's. Springs kept the hot anions from pairing. So fast a quench leaves more disorder than a real glass has, and the composition may really crystallise or unmix. VASP then calculated the cells in r²SCAN+rVV10 at one k-point, without spin. A cell counts as relaxed if no force is over 0.15 eV/Å. A learned potential proposes how the ions follow a strain or a field, and directions in which it slides are pinned. That can leave one cell's modulus a fifth too high. The moduli are Voigt's averages, an upper bound. Neighbours are counted within 1.32 times the cation's usual distance to its three nearest anions, and their means are over the cations. The mean bond length averages each kind of bond's median. The formation energy is from the elements' crystals and molecules, whose runs had their own cutoff and k-meshes, with no correction. The electrons' responses are plain r²SCAN's. The spectrum is of independent electrons on a finer mesh, with the empty bands raised by HSE06's shift. Tauc's line is fitted where α is 30,000 to 200,000 per cm, and no gap is given where it ends well below the cells' lowest transitions. The index is at 633 nm, from ε∞ in a finite field, with that spectrum's dispersion.", "check_against_measurements": {"summary": "Against measurements on dense films and bulk glasses of oxides and oxynitrides, this method's mean error, and its root-mean-square error in a change, were: density 1% low and 5% (45 cases); Young's modulus 18% low and 21% (29 cases); index 1% high and 3% (34 cases); dielectric constant κ 3% low and 37% (76 cases); Tauc gap 13% low and 23% (31 cases, and 1 with no value). Over amorphous materials of all sorts, they were 1% high and 2% for 50 bond lengths, and 1% high and 13% for 53 coordination numbers. No formation energy or thermal conductivity was compared.", "properties": {"density": {"bar": "met", "least_change_taken_as_resolved": "12%"}, "Young's modulus": {"bar": "missed, with an error in a change of 21% (23% among films), against a bar of 11% and 64% for predicting no change", "least_change_taken_as_resolved": "26%"}, "refractive index": {"bar": "missed, with an error in a change of 4.1% among films, against a bar of 3.5% and 19% for predicting no change", "least_change_taken_as_resolved": "7%"}, "dielectric constant κ": {"bar": "missed, with an error in a change of 37% (45% among films), against a bar of 15% and 90% for predicting no change", "least_change_taken_as_resolved": "57%"}, "Tauc gap": {"bar": "missed, with an error in a change of 23%, against a bar of 9% and 39% for predicting no change", "least_change_taken_as_resolved": "26%"}, "mean bond length": {"bar": "missed, with an error in a change of 2.7% among films, against a bar of 2% and 22% for predicting no change", "least_change_taken_as_resolved": "4%"}, "mean coordination number": {"bar": "missed, with an error in a change of 13% (15% among films), against a bar of 10% and 69% for predicting no change", "least_change_taken_as_resolved": "17%"}}}, "atoms_in_the_cell": {"B": 20, "O": 64, "Si": 17}, "density_g_per_cm3": 1.904, "youngs_modulus_gpa": 35.787, "mean_coordination": 3.432, "mean_bond_length_angstrom": 1.503, "formation_energy_ev_per_atom": -2.722, "static_dielectric_constant": 3.343, "refractive_index": 1.432, "tauc_gap_ev": 8.325, "bulk_modulus_gpa": 25.749, "shear_modulus_gpa": 14.107, "electronic_dielectric_constant": 2.029, "hse06_gap_between_levels_at_gamma_ev": 7.419, "failures": [], "structure_from_the_learned_potential": {"cubic_cell_side_angstrom": 11.349, "positions_angstrom": {"B": [[8.984, 9.172, 3.748], [2.183, 6.497, 0.011], [5.975, 5.384, 2.507], [7.141, 2.393, 4.055], [5.864, 5.262, 8.157], [0.895, 3.44, 7.394], [7.009, 6.493, 11.348], [0.267, 8.187, 11.083], [7.322, 4.268, 0.814], [8.862, 6.05, 5.693], [4.363, 10.269, 10.259], [4.922, 2.438, 3.333], [8.277, 2.44, 1.981], [8.903, 0.072, 7.426], [0.547, 6.889, 6.849], [2.095, 9.67, 10.873], [6.429, 2.938, 7.731], [3.73, 3.212, 10.314], [5.395, 0.182, 2.27], [10.531, 7.215, 4.009]], "O": [[8.614, 10.934, 6.208], [4.416, 4.393, 10.448], [2.008, 2.708, 7.711], [4.333, 2.118, 9.788], [8.669, 1.131, 1.947], [10.252, 1.248, 4.862], [0.176, 4.362, 10.991], [2.906, 7.047, 4.236], [7.998, 11.266, 8.426], [7.605, 5.256, 11.288], [5.166, 11.015, 9.446], [7.561, 1.275, 4.685], [7.028, 6.112, 3.019], [5.546, 4.005, 7.696], [10.108, 0.689, 7.635], [10.149, 8.468, 3.658], [4.214, 10.851, 2.325], [7.163, 5.636, 8.365], [7.619, 0.263, 11.07], [0.849, 9.275, 10.491], [10.29, 8.044, 11.317], [4.177, 8.186, 2.193], [10.727, 2.367, 9.573], [9.45, 4.634, 9.262], [2.455, 3.074, 10.781], [0.486, 4.395, 8.292], [9.051, 10.53, 3.745], [7.975, 3.044, 3.179], [1.376, 3.221, 1.813], [4.686, 5.7, 2.829], [7.778, 8.558, 3.833], [6.546, 10.85, 2.026], [9.83, 6.332, 4.774], [8.328, 9.277, 10.046], [5.444, 1.533, 2.424], [1.066, 0.497, 8.834], [4.877, 9.691, 0.045], [9.187, 5.208, 6.705], [1.89, 4.616, 4.018], [5.95, 1.668, 7.802], [3.02, 10.135, 9.973], [1.024, 7.144, 0.172], [2.411, 9.59, 0.864], [1.256, 6.137, 6.042], [3.631, 2.825, 3.291], [8.805, 9.831, 1.213], [8.129, 3.166, 0.838], [10.049, 11.261, 10.102], [7.785, 3.175, 7.741], [1.237, 0.686, 6.218], [7.738, 7.521, 0.494], [7.591, 6.537, 5.563], [0.421, 6.821, 3.597], [1.221, 2.084, 4.069], [6.21, 4.372, 1.63], [3.508, 0.614, 7.692], [4.865, 6.1, 8.577], [2.351, 5.366, 0.767], [11.255, 7.648, 7.558], [5.846, 2.883, 4.254], [0.151, 3.11, 6.29], [3.16, 6.849, 10.463], [5.439, 7.625, 4.461], [5.7, 6.669, 11.027]], "Si": [[10.858, 0.85, 9.076], [2.058, 3.192, 3.282], [3.946, 9.55, 1.384], [1.607, 6.124, 4.43], [1.558, 3.998, 0.42], [7.931, 11.203, 1.267], [8.423, 4.663, 8.025], [8.908, 0.361, 4.826], [4.738, 1.029, 8.666], [8.815, 8.636, 0.096], [0.343, 1.754, 5.37], [4.511, 5.988, 10.159], [4.277, 7.16, 3.43], [8.465, 10.878, 9.904], [1.979, 1.071, 7.609], [10.889, 3.965, 9.555], [6.984, 7.223, 4.223]]}}, "structure_relaxed_by_dft": {"cubic_cell_side_angstrom": 11.442, "positions_angstrom": {"B": [[9.054, 9.234, 3.797], [2.179, 6.589, 11.339], [5.993, 5.373, 2.454], [7.198, 2.419, 4.065], [5.919, 5.299, 8.246], [0.836, 3.429, 7.452], [7.094, 6.521, 11.435], [0.25, 8.301, 11.066], [7.339, 4.249, 0.791], [8.989, 6.127, 5.818], [4.376, 10.414, 10.353], [4.933, 2.447, 3.414], [8.282, 2.413, 1.954], [8.944, 0.158, 7.496], [0.852, 6.792, 7.141], [2.11, 9.774, 10.971], [6.449, 2.972, 7.784], [3.743, 3.293, 10.373], [5.382, 0.163, 2.285], [10.702, 7.407, 4.227]], "O": [[8.688, 11.088, 6.276], [4.45, 4.462, 10.52], [1.96, 2.706, 7.76], [4.317, 2.193, 9.824], [8.677, 1.101, 1.95], [10.348, 1.209, 4.861], [0.167, 4.388, 11.088], [2.995, 7.1, 4.245], [8.039, 11.402, 8.494], [7.675, 5.273, 11.419], [5.17, 11.186, 9.551], [7.651, 1.327, 4.719], [7.073, 6.088, 2.94], [5.583, 4.055, 7.754], [10.133, 0.806, 7.719], [10.282, 8.63, 3.806], [4.218, 10.89, 2.298], [7.226, 5.641, 8.484], [7.658, 0.25, 11.143], [0.848, 9.439, 10.587], [10.371, 8.198, 11.348], [4.286, 8.23, 2.186], [10.859, 2.359, 9.723], [9.499, 4.579, 9.37], [2.467, 3.178, 10.846], [0.424, 4.374, 8.359], [8.982, 10.595, 3.811], [8.0, 3.049, 3.143], [1.485, 3.314, 1.821], [4.714, 5.721, 2.79], [7.915, 8.491, 3.765], [6.547, 10.955, 1.998], [10.059, 6.617, 5.132], [8.37, 9.375, 10.105], [5.404, 1.501, 2.521], [1.022, 0.482, 8.849], [4.905, 9.767, 0.008], [9.249, 5.268, 6.837], [1.888, 4.708, 4.032], [5.944, 1.707, 7.855], [3.02, 10.324, 10.097], [0.986, 7.196, 11.361], [2.459, 9.546, 0.845], [1.435, 6.173, 6.145], [3.65, 2.875, 3.409], [8.816, 9.895, 1.206], [8.116, 3.119, 0.797], [10.096, 11.348, 10.149], [7.813, 3.194, 7.798], [1.233, 0.711, 6.233], [7.845, 7.559, 0.432], [7.7, 6.446, 5.478], [0.473, 6.969, 3.782], [1.194, 2.184, 4.095], [6.208, 4.348, 1.587], [3.497, 0.644, 7.757], [4.934, 6.161, 8.659], [2.319, 5.488, 0.712], [0.337, 7.412, 8.056], [5.902, 2.905, 4.282], [0.098, 3.107, 6.336], [3.235, 6.936, 10.531], [5.553, 7.602, 4.432], [5.776, 6.697, 11.126]], "Si": [[10.921, 0.865, 9.151], [2.086, 3.269, 3.325], [3.998, 9.574, 1.362], [1.687, 6.21, 4.519], [1.573, 4.085, 0.413], [7.944, 11.271, 1.251], [8.482, 4.664, 8.125], [8.964, 0.369, 4.862], [4.728, 1.08, 8.729], [8.875, 8.723, 0.058], [0.324, 1.773, 5.384], [4.577, 6.058, 10.242], [4.357, 7.188, 3.416], [8.504, 10.978, 9.965], [1.956, 1.07, 7.649], [10.964, 3.962, 9.662], [7.091, 7.178, 4.163]]}}, "run_times": ["melt and quench on the learned potential PET-MAD-S 1.6 (with VASP's single points, to correct its pressure), 4 runs (101 to 104 atoms): 3,390 to 3,725 s each on 4 vCPUs (Intel Xeon).", "r²SCAN+rVV10 relaxation in VASP, 6 runs (96 to 104 atoms): 247 to 1,153 s each on 16 vCPUs (AMD EPYC, Intel Xeon).", "r²SCAN response to a field in VASP, 4 runs (101 to 104 atoms): 919 to 1,781 s each on 16 vCPUs (AMD EPYC).", "r²SCAN response to a field in VASP (again, by damped steps, as the Born charges had missed their sum rule), 3 runs (101 to 104 atoms): 1,245 to 2,632 s each on 16 vCPUs (AMD EPYC, Intel Xeon).", "r²SCAN+rVV10 force constants in VASP, 4 runs (101 to 104 atoms): 441 to 637 s each on 16 vCPUs (AMD EPYC, Intel Xeon).", "r²SCAN+rVV10 elastic constants in VASP, 6 runs (96 to 104 atoms): 636 to 1,100 s each on 16 vCPUs (AMD EPYC, Intel Xeon).", "HSE06 levels in VASP, 4 runs (101 to 104 atoms): 143 to 245 s each on 16 vCPUs (AMD EPYC).", "r²SCAN optical spectrum in VASP, 4 runs (101 to 104 atoms): 465 to 765 s each on 16 vCPUs (AMD EPYC, Intel Xeon).", "melt and quench on the learned potential PET-MAD-S 1.6, 2 runs (96 to 104 atoms): 4,275 to 4,568 s each on 4 vCPUs (AMD EPYC)."]}